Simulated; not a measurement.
{"formula": "Ta3N5", "space_group": "Cmcm", "property": "the optical frequencies, with the atoms that move in each", "method": {"name": "lattice dynamics at Γ, starting from the crystal as relaxed in HSEsol", "program": "our DFT code", "run_in": "HSEsol", "as_run": ["Our DFT code calculated the vibrations at Γ by perturbation theory in HSEsol, for the relaxed crystal. The force constants come from a coarser k-mesh than usual, and are corrected by the change that r²SCAN shows between the two."], "in_general": "The harmonic frequencies at the zone centre of the primitive cell are calculated in the ground state's own method and magnetic order, for a metal or an insulator. They leave out the longitudinal shift, anharmonicity and the rest of the zone, so they can't show that a crystal is stable. Against 15 or more crystals' measurements, r²SCAN's and HSE06's highest frequency was typically 2 or 3% off, more if soft. Our DFT code gives the force constants, or VASP the forces on displaced atoms, from which our own scripts take them. The scripts impose the crystal's symmetry and the acoustic sum rule, and find the modes."}, "notes": ["Our DFT code calculated the vibrations at Γ by perturbation theory in HSEsol, for the relaxed crystal. The force constants come from a coarser k-mesh than usual, and are corrected by the change that r²SCAN shows between the two."], "structure": {"cell": {"a": 3.851, "b": 10.191, "c": 10.214}, "sites": [["Ta", "4c", 0, 0.1971, 0.25], ["Ta", "8f", 0, 0.1337, 0.5597], ["N", "4c", 0, 0.7636, 0.25], ["N", "8f", 0, 0.0469, 0.1188], ["N", "8f", 0, 0.3072, 0.0739]], "relaxed_in": "HSEsol", "starting_structure": "a measured one from the Crystallography Open Database"}, "values": {"lowest_optical_vibration_at_Γ_in_cm⁻¹": 90, "highest_vibration_at_Γ_without_the_longitudinal_shift_in_cm⁻¹": 924}, "notes_on_the_results": {"notes": ["Optical vibrations at Γ in cm⁻¹, each with the element that has the largest share of its kinetic energy: 90 (93% Ta), 91 (96% Ta), 94 (93% Ta), 105 (99% Ta), 108 (97% Ta), 124 (99% Ta), 127 (99% Ta), 131 (97% Ta), 146 (99% Ta), 162 (94% Ta), 177 (91% Ta), 181 (100% N), 190 (97% Ta), 208 (95% Ta), 240 (97% Ta), 247 (96% N), 279 (97% Ta), 284 (95% N), 296 (87% N), 307 (94% N), 341 (92% N), 342 (94% N), 416 (95% N), 425 (96% N), 486 (94% N), 489 (96% N), 519 (98% N), 534 (98% N), 540 (97% N), 548 (100% N), 563 (98% N), 565 (97% N), 580 (97% N), 608 (99% N), 610 (98% N), 626 (99% N), 636 (100% N), 714 (99% N), 720 (96% N), 725 (99% N), 765 (99% N), 806 (99% N), 881 (98% N), 894 (99% N), 924 (100% N). In a polar crystal these are the transverse frequencies.", "Each element's frequency in cm⁻¹, if one of its atoms moved in every primitive cell, all in step, with the other atoms held, as a root mean square over sites and directions: Ta 180 and N 580. That leaves out the forces between an atom and its own copies, the nearest 3.9 Å away, so an atom that moved alone could be far faster. The root mean square of all the frequencies at Γ, with the three acoustic ones as zero, is 472 cm⁻¹."]}, "run_times": {"this_calculation": ["Our DFT code, HSEsol DFPT Γ-point phonons with their ground state (16 atoms, 24 k-points): 7.7 min on 16 vCPUs (AMD EPYC).", "Our DFT code, r²SCAN DFPT Γ-point phonons with their ground state, 2 runs (16 atoms): 53 s (24 k-points) and 5.0 min (80 k-points) on 16 vCPUs.", "Together these used 3.6 vCPU-hours."]}}